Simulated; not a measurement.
{"formula": "ScSe2", "space_group": "P-1", "property": "effective masses", "method": {"name": "r²SCAN+rVV10 without spin–orbit coupling or phonons, as the bare bands' conductivity masses, averaged over each edge's carriers at 300 K", "program": "Our DFT code and BoltzTraP2 26.3.1", "known_error": "In our tests against HSE06 with spin–orbit coupling, r²SCAN's mean masses were 8% off for the electrons of 12 semiconductors and 13% off for the holes of nine, which were mostly too light."}, "notes": ["A carrier's mass is the harmonic mean over directions.", "The distance to the next band is the least at one k-point, among the states within 0.1 eV of the edge.", "Coordinates of k are in the reciprocal axes of the conventional cell.", "The remaining notes are on the crystal's structure and ground state.", "The gap in r²SCAN+rVV10 is typically 20 to 30% too narrow, by our tests."], "values": {"electron_mass_mₑ": 0.51, "electron_masses_by_direction_mₑ": {"at 17° from [11−1]": 0.23, "at 13° from [101]": 0.78, "at 26° from [1−10]": 4.5}, "electron_mass_within_layers_mₑ": 0.74, "electron_density_of_states_mass_mₑ": 0.93, "effective_density_of_conduction_states_at_300_K_per_cm3": 2.3e+19, "conduction_bottom_at": "zone-boundary point k = (0.5, 0.5, 0)", "distance_to_the_next_conduction_band_eV": 0.76, "hole_mass_mₑ": 0.44, "hole_masses_by_direction_mₑ": {"at 17° from [11−1]": 0.18, "at 9° from [111]": 0.89, "at 19° from the normal to the bc plane": 4.1}, "hole_mass_within_layers_mₑ": 0.72, "hole_density_of_states_mass_mₑ": 0.97, "effective_density_of_valence_states_at_300_K_per_cm3": 2.4e+19, "valence_top_at": "zone-boundary point k = (0, 0, 0.5)", "distance_to_the_next_valence_band_eV": 0.39}, "structure": {"cell": {"a": 3.852, "b": 5.966, "c": 7.122, "alpha": 69.81, "beta": 82.59, "gamma": 81.03}, "sites": [["Sc", "2i", 0.1973, 0.4657, 0.2272], ["Se", "2i", 0.2119, 0.7845, 0.8686], ["Se", "2i", 0.4061, 0.3044, 0.614]], "relaxed_in": "r²SCAN+rVV10", "starting_structure": "a calculated one from the Alexandria database"}, "ground_state": {"method": "r²SCAN+rVV10", "program": "our DFT code", "energy_above_hull_meV_per_atom": 107, "magnetic_order": "none"}, "repeats": [{"of": "a calculation of effective masses", "report": ["Carrier masses, on the structure that our DFT code relaxed, by BoltzTraP2 on VASP's bands in r²SCAN+rVV10 without spin–orbit coupling, whose gap is 1.15 eV. They are averaged over the carriers in all of a band edge's valleys at 300 K, with one relaxation time. Below, k is in the reciprocal axes of the conventional cell.", "Electrons, whose edge lies at the zone-boundary point k = (0.5, 0.5, 0): 0.23 mₑ at 17° from [11−1], 0.78 at 13° from [101] and 4.50 at 27° from [1−10], with a harmonic mean of 0.51. Within the layers the mass runs from 0.69 mₑ along [10−1] to 0.79 at 22° from a, with a harmonic mean of 0.74. Their density-of-states mass, with all bands and valleys, is 0.93 mₑ. At the edge's own wavevector, the next band lies 1.34 eV higher. Among the states within 0.1 eV of the edge, that vertical distance falls to about 0.76 eV.", "Holes, whose edge lies at the zone-boundary point k = (0, 0, 0.5): 0.18 mₑ at 17° from [11−1], 0.90 at 9° from [111] and 4.10 at 19° from the normal to the bc plane, with a harmonic mean of 0.44. Within the layers the mass runs from 0.47 mₑ at 9° from [10−1] to 1.56 at 14° from a, with a harmonic mean of 0.72. Their density-of-states mass, with all bands and valleys, is 0.98 mₑ. At the edge's own wavevector, the next band lies 0.55 eV lower. Among the states within 0.1 eV of the edge, that vertical distance falls to about 0.39 eV.", "Each run chooses its own uniform k-mesh, which here has 378 points, so part of any difference from another run may be the mesh's."], "run_times": {"this_calculation": ["BoltzTraP2, band interpolation and Boltzmann transport (6 atoms, 3 bands, 703 irreducible k-points): 13 s on 4 vCPUs (AMD EPYC)."]}}], "notes_on_the_results": {"notes": ["The remaining notes are on the crystal's structure and ground state.", "Another structure of this formula, one from Alexandria in space group C2/m, lies 53 meV per atom below the crystal."]}, "run_times": {"this_property": ["Our DFT code, r²SCAN+rVV10 single point with band energies, 5 runs (6 atoms, 72 k-points): from 8 s (bands at 190 k-points) to 10 s (bands at 320 k-points) on 16 vCPUs (AMD EPYC), summing to 46 s.", "BoltzTraP2, band interpolation and Boltzmann transport (6 atoms, 3 bands, 703 irreducible k-points): 14 s on 4 vCPUs (AMD EPYC).", "Together these used 13 vCPU-minutes."]}}